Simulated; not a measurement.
{"formula": "CuIn3Se5", "space_group": "P1", "property": "electronic permittivity and Born charges", "method": {"name": "HSE06 perturbation theory, with the ions held, on the structure from r²SCAN+rVV10", "program": "dft", "known_error": "In our tests of HSE06 on 19 crystals without moments, the electronic permittivity was typically 2% from the measured one, and at worst 35% too low."}, "notes": ["The structure's stability wasn't tested in HSE06.", "The remaining notes are on the crystal's structure and ground state.", "r²SCAN+rVV10 puts Cu's and Ag's filled d levels too high, so such a compound's gap is typically 0.6 to 1.1 eV too narrow, and can close."], "caution": "Some of these results are doubtful; see the notes after them.", "structure": {"cell": {"a": 5.736, "b": 7.06, "c": 7.08, "alpha": 80.2, "beta": 66.19, "gamma": 66.24}, "sites": [["Cu", "1a", 0, 0, 0], ["In", "1a", 0.4312, 0.3665, 0.8015], ["In", "1a", 0.6547, 0.5809, 0.1975], ["In", "1a", 0.8395, 0.8003, 0.5813], ["Se", "1a", 0.0921, 0.2536, 0.1195], ["Se", "1a", 0.2747, 0.4571, 0.484], ["Se", "1a", 0.4509, 0.7052, 0.9007], ["Se", "1a", 0.6509, 0.9188, 0.2889], ["Se", "1a", 0.9229, 0.0933, 0.683]], "relaxed_in": "r²SCAN+rVV10", "starting_structure": "a calculated one from the Materials Project"}, "values": {"electronic_permittivity": null, "refractive_index": null, "principal_refractive_indices": null, "birefringence": null, "reflectance_below_the_gap": null, "electronic_polarisability_Å3_per_formula_unit": null, "electronic_permittivity_tensor": null, "born_charges_e": null}, "ground_state": {"method": "r²SCAN+rVV10", "program": "dft", "energy_above_hull_meV_per_atom": 4, "magnetic_order": "none"}, "notes_on_the_results": {"notes": ["The numbers that follow are only as calculated, and are too unsure to count as results. The response to a field didn't converge with the k-points of our usual mesh, and no finer one was run. The DFT code puts the error of ε∞ at 0.4.", "Electronic permittivity ε∞, with the ions held: principal values of 7.30, 7.39 and 7.43, with a mean of 7.38. Well below the gap and above the vibrations, the mean gives a refractive index of 2.716, and the birefringence is 0.025.", "Born charges in e, as means over directions, with their range over an element's sites: Cu +0.87, In +2.82 to +2.84, Se −2.12 to −1.71.", "Where the gap without exact exchange is narrow or closed, as it is here, HSE06's electronic permittivity can be far off."]}, "run_times": {"this_property": ["HSE06 single point (9 atoms, 36 k-points): 68 s on 16 vCPUs (Intel Xeon).", "HSE06 DFPT permittivity and Born charges with their ground state (9 atoms, 36 k-points, 288-point k-mesh for the field's response in a reduced basis, 12-point k-mesh for the exact exchange in that response): 30 min on 32 vCPUs (Intel Xeon).", "Together these used 16 vCPU-hours."]}}